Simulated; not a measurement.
{"formula": "Sr2NiF6", "space_group": "P4_2/mnm", "property": "magnetic ground state among collinear orders", "method": {"name": "r²SCAN+U (U = 2.4 eV on Ni)", "program": "dft", "known_error": "On oxides and halides with a U in our tests, it told rightly whether a magnet has a net moment or is an antiferromagnet in 158 of 184, missed measured ordered moments by 0.3 μB on average, and gave an order to 10 of 11 that really have none. Its competing phases and elements may have used any of our builds. Put on one zero, their energies agreed within 0.13 meV per atom in nine of ten, but about one magnetic run in fifty ended in another state."}, "notes": ["The moments are spins alone, and a site's is that within a sphere whose radius is about 0.4 of its atom's shortest bond.", "In our tests on five chlorides and bromides, the gap in r²SCAN with a U was up to 1.5 eV too narrow. We have tested no fluoride, whose gap may be several eV too narrow."], "caution": "Some of these results are doubtful; see the notes after them.", "values": {"magnetic_order": "ferromagnetic", "kind_of_order_is_decided_in_this_method": false, "net_moment_μB_per_formula_unit": 2.0, "magnetisation_T": 0.16, "site_moments_μB": {"Ni": 1.77}, "list_of_orders": [{"order": "spins opposed in half of the Ni–Ni pairs at 5.24 Å and half at 6.49 Å", "energy_meV_per_magnetic_atom": -0.1}, {"order": "spins opposed in none of the Ni–Ni pairs at 5.24 Å and all at 6.49 Å", "energy_meV_per_magnetic_atom": 0.0}, {"order": "spins opposed in none of the Ni–Ni pairs at 5.24 Å and half at 6.49 Å", "energy_meV_per_magnetic_atom": 0.0}, {"order": "spins opposed in all of the Ni–Ni pairs at 5.24 Å and half at 6.49 Å", "energy_meV_per_magnetic_atom": 0.0}, {"order": "parallel spins", "energy_meV_per_magnetic_atom": 0}]}, "structure": {"cell": {"a": 5.235, "c": 10.658}, "sites": [["Sr", "4e", 0, 0, 0.3346], ["Ni", "2a", 0, 0, 0], ["F", "4f", 0.2742, 0.2742, 0], ["F", "8j", 0.3202, 0.3202, 0.3554]], "relaxed_in": "r²SCAN+U (U = 2.4 eV on Ni)", "starting_structure": "a calculated one from the Alexandria database"}, "ground_state": {"method": "r²SCAN+U", "program": "dft", "energy_above_hull_meV_per_atom": 118}, "notes_on_the_results": {"notes": ["By their coarse meshes of k-points, the list's energies can be several meV off.", "The lowest orders that were compared lie within 1 meV per magnetic atom of each other, so in this method the crystal would order only below about 10 K, if at all, unless other pairs of spins couple more strongly.", "The magnetic order is undecided, since the lowest states are too close to rank with confidence. One of them has opposed spins and no net moment, and the values are for another.", "This is the lowest state found from six collinear starts. The list's distances and energies, per Ni, are from rougher runs with fewer k-points, on the structure relaxed from parallel spins. The differences below zero are too small for those runs to tell, and the lowest had no final run. In the rougher runs, an opposed order at −0.1 meV per Ni has a gap in r²SCAN+U that is 0.08 eV wider than parallel spins'. The list leaves out the state without moments, which lies at +2979."]}}